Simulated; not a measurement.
{"series": "interstitial Zn in a stack of amorphous HfO₂ on amorphous InGaZnO₄, by its depth at interface 2, amorphous InGaZnO₄ over amorphous HfO₂", "what_changes": "its depth, and with it the local bonds and strain, and the potential of any built-in field, which in a glass is an accident of this small cell", "about": "These values are gathered from the members' own records, and the series may have further members that aren't given here. A pair of members is compared in the methods that have both. The methods disagree on it if two put it in opposite orders, each by more than any stated margin, and it's otherwise too close to tell if one is within that margin. Signs are counted likewise. A percentage is null where the mean size is within the margin. Agreement between methods doesn't show that they're right.", "quantities": [{"quantity": "the formation energy of charge +2, in eV, with atoms exchanged with their elements and the Fermi level at the valence edge of amorphous InGaZnO₄", "methods_and_checks": ["Plane-wave PAW DFT, with waves that fade out about a cutoff of 510 eV and end at 561, the one k-point (¼, ¼, ¼) and 0.01 eV of Gaussian smearing. The meta-GGA r²SCAN and the screened hybrid HSE06 each relaxed all the atoms, at a fixed lattice. Each cell is a periodic stack of 200 to 350 atoms or so, and a charge's images are corrected for in a model of layered dielectrics. Each charge has the lowest form that a search found near that site with the charge kept at the defect. Where a level lies outside the stack's gap, one of its charges is only metastable, and may lie several eV over a form that gives its carrier to the bands. A layer's band edges are calculated apart, in the same functional on a k-mesh, and lined up by the potential at its inner atoms. They are the bulk material's, and lack a thin layer's confinement, though a monolayer's are those of the lone sheet. A crystal's have r²SCAN's shift from spin–orbit coupling, which nothing else has, and a glass's lie in the tails of its bands. Against 10 measured levels of dangling bonds at Si and SiC under SiO₂, HSE06 was 0.58 eV off on average (28% of the gap). That failed our check, as it did no better between like cases than predicting no change. On Si its +1/0 levels were on average 0.31 eV too low (28%), and its 0/−1 levels 0.13 eV too high (12%). On SiC those of a C adatom over a second-layer C, which may not be the measured centre, were 2.01 eV too high (62%). Against 46 measured levels of main-group defects in bulk crystals, placed in the middle of such stacks' channels, HSE06 gave a value for 43, and was 0.13 eV off on average (7% of the gap). That missed our marks, but beat predicting no change between like cases. Against 24 measured levels of transition metals placed likewise, HSE06 was 0.18 eV off on average (13% of the gap). That passed our check. Against 9 measured levels in insulators, which are less surely assigned, HSE06 gave a value for 7, and was 0.54 eV off on average (8% of the insulator's calculated gap), mostly too low. That missed our marks, but beat predicting no change between like cases. Against 36 measured valence offsets at insulators, HSE06 was 0.73 eV off on average (36% of their size), mostly too low. That missed our marks, but beat predicting no change between like cases. HSE06's isotropic hyperfine couplings were a median of 22% from 9 measured ones. That missed our marks, but beat predicting no change between like cases."], "members": [{"member": "3.9 Å into the amorphous HfO₂ from interface 2, amorphous InGaZnO₄ over amorphous HfO₂ (started beside O244)", "HSE06": -5.74, "HISS": -6.98, "r²SCAN": -4.08}, {"member": "3.8 Å into the amorphous HfO₂ from interface 2, amorphous InGaZnO₄ over amorphous HfO₂ (started beside O254)", "note": "In charge +2 the atoms ended in different forms in HSE06 and r²SCAN, so part of their difference is one of structure. In a cell of twice the area, charge +2 relaxed to other bonds, which is part of its change there.", "HSE06": -5.65, "HISS": -6.95, "r²SCAN": -4.01}, {"member": "0.2 Å into the amorphous InGaZnO₄ from interface 2, amorphous InGaZnO₄ over amorphous HfO₂ (started beside O186)", "HSE06": -5.17, "HISS": -6.4, "r²SCAN": -3.58}, {"member": "0.6 Å into the amorphous InGaZnO₄ from interface 2, amorphous InGaZnO₄ over amorphous HfO₂ (started beside O107)", "HSE06": -5.16, "HISS": -6.39, "r²SCAN": -3.57}, {"member": "4.4 Å into the amorphous InGaZnO₄ from interface 2, amorphous InGaZnO₄ over amorphous HfO₂ (started beside O234)", "note": "In HSE06 these atoms have left their sites in the clean stack, by up to 1.5 Å: in charge +2, Zn54. The energies and levels of such a charge include that rearrangement. A cell of twice the area moves HSE06's energy of charge +2 by +0.17 eV, so the values aren't converged to better than that.", "HSE06": -5.06, "HISS": -6.29, "r²SCAN": -3.52}, {"member": "6.9 Å into the amorphous InGaZnO₄ from interface 2, amorphous InGaZnO₄ over amorphous HfO₂ (started beside O253)", "HSE06": -5.25, "HISS": -6.51, "r²SCAN": -3.64}], "agreement": {"margin": 0.05, "all methods": {"on_each_member's_sign": {"agree": 6, "disagree": 0}, "on_each_pair's_order": {"agree": 12, "disagree": 0, "too_close_to_tell": 3}}, "HISS against HSE06": {"on_each_member's_sign": {"agree": 6, "disagree": 0}, "on_each_pair's_order": {"agree": 13, "disagree": 0, "too_close_to_tell": 2}, "mean_difference": -1.25, "mean_absolute_difference_as_percent_of_the_mean_size": 23.4, "mean_absolute_difference_in_changes_between_members_as_percent_of_their_mean_size": 9.1}, "r²SCAN against HSE06": {"on_each_member's_sign": {"agree": 6, "disagree": 0}, "on_each_pair's_order": {"agree": 13, "disagree": 0, "too_close_to_tell": 2}, "mean_difference": 1.61, "mean_absolute_difference_as_percent_of_the_mean_size": 30.1, "mean_absolute_difference_in_changes_between_members_as_percent_of_their_mean_size": 15.6}}}]}